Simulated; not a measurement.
{"formula": "Ba3ThSe7", "space_group": "Imm2", "property": "an insulator's quasiparticle gap, as photoemission measures it", "method": {"name": "G₀W₀, starting from the crystal as relaxed in r²SCAN+rVV10", "program": "dft", "settings": {"start": "r²SCAN"}, "as_run": ["G₀W₀ from r²SCAN, by the DFT code, on the structure that r²SCAN+rVV10 relaxed in the DFT code, with the screening's full dependence on frequency and without spin–orbit coupling or phonons."], "by_quantity": ["band gap, least direct gap: G₀W₀ from r²SCAN"], "in_general": "One step of many-body perturbation theory corrects a starting functional's band edges for screened exchange and correlation. Excitons, phonons and spin–orbit coupling, which usually lower absorption edges, are left out. Started from r²SCAN it averaged 0.1 eV above 24 simple solids' measured gaps, and started from HSE06 0.3, scattering by 0.2. From r²SCAN, shallow filled d levels left gaps too narrow, by 1.4 eV in CuCl and 0.5 in ZnO, probably partly because our basis is incomplete. The DFT code calculates the quasiparticle levels. Our own scripts extrapolate them in plane waves and k-points, interpolate the corrections onto the crystal's denser bands, and for heavy atoms may estimate spin–orbit coupling from its effect in r²SCAN."}, "notes": ["G₀W₀ from r²SCAN, by the DFT code, on the structure that r²SCAN+rVV10 relaxed in the DFT code, with the screening's full dependence on frequency and without spin–orbit coupling or phonons."], "values": {"band_gap_by_G₀W₀_from_r²SCAN_in_eV": 2.28, "least_direct_gap_by_G₀W₀_from_r²SCAN_in_eV": 2.31, "excess_of_the_least_direct_gap_over_the_band_gap_by_G₀W₀_from_r²SCAN_in_eV": 0.03}, "structure": {"cell": {"a": 5.825, "b": 12.484, "c": 9.534}, "sites": [["Ba", "2a", 0, 0, 0], ["Ba", "4d", 0, 0.2605, 0.2917], ["Th", "2b", 0, 0.5, 0.9072], ["Se", "2a", 0, 0, 0.3493], ["Se", "4c", 0.2955, 0, 0.699], ["Se", "4d", 0, 0.2664, 0.9479], ["Se", "4d", 0, 0.4046, 0.6113]], "relaxed_in": "r²SCAN+rVV10", "starting_structure": "a calculated one from the Materials Project"}, "notes_on_the_results": {"notes": ["Band gap by G₀W₀: 2.28 eV, indirect, from a point near k = (0.51, 0, 0) to the zone-boundary point k = (0.5, 0.5, 0). At their nearest, the two edges' k-points lie 0.25 Å⁻¹ apart. The least direct gap is 2.31 eV, at a point near k = (0.51, 0, 0). Other k-points, in another valley or along a flat band, lie so near an edge in energy that whether the gap is direct is too close to tell. Taken at face value, the conduction band is 0.02 eV higher at a point near k = (0.5, 0, 0) than at the zone-boundary point k = (0.5, 0.5, 0). Here k is in the reciprocal axes of the conventional cell.", "In r²SCAN without rVV10, G₀W₀'s two edge states lie 1.20 eV apart. With bare exact exchange in place of r²SCAN's exchange and correlation they would lie 7.1 eV apart, so screening takes back 4.8 eV. The quasiparticles' weights Z are 0.77 at the top and 0.79 at the bottom.", "Convergence: 96 k-points, with the screening and the empty bands cut off at 100 eV, give an unconverged 2.23 eV. Extrapolating the mesh, from 45 and 96 points, changes that by −0.03 eV. Extrapolating the basis, by runs with harder PAW files and cutoffs of up to 260 eV on a coarser mesh, and by a remainder that is fitted to higher cutoffs in small cells, changes it by +0.09 eV. The numerical error is about ±0.08 eV, mostly from the basis.", "Spin–orbit coupling narrows r²SCAN's gap by 0.04 eV, and with its effect on each edge G₀W₀ would give about 2.24 eV."], "on_the_method": {"caveats": ["The numerical error is about ±0.08 eV, mostly from the basis."], "uncertainty_of_the_calculation": {"band gap": "0.08 eV"}}}, "run_times": {"this_calculation": ["G₀W₀@r²SCAN quasiparticle energies with their ground state, 2 runs (11 atoms): 27 s (4 k-points, 1,745 bands, 165 eV screening cutoff) and 55 s (24 k-points, 864 bands, 100 eV screening cutoff) on 16 vCPUs (AMD EPYC).", "G₀W₀@r²SCAN quasiparticle energies with their ground state, 3 runs (11 atoms): from 51 s (4 k-points, 3,377 bands, 260 eV screening cutoff) to 3.1 min (96 k-points, 864 bands, 100 eV screening cutoff) on 60 vCPUs (AMD EPYC), summing to 5.4 min.", "G₀W₀@r²SCAN quasiparticle energies with their ground state, 2 runs (11 atoms, 4 k-points): 16 s (864 bands, 100 eV screening cutoff) and 26 s (924 bands, 105 eV screening cutoff) on 4 vCPUs (AMD EPYC).", "r²SCAN+rVV10 single point with band energies, 3 runs (11 atoms, 32 k-points): from 8 s (bands at 2 k-points) to 11 s (bands at 13 k-points) on 4 vCPUs (AMD EPYC), summing to 30 s.", "r²SCAN single point, 2 runs (11 atoms): 19 s (32 k-points) and 47 s (135 k-points) on 4 vCPUs (AMD EPYC).", "r²SCAN single point with band energies (11 atoms, 32 k-points, bands at 57 k-points): 13 s on 16 vCPUs (AMD EPYC).", "r²SCAN single point with band energies, 2 runs (11 atoms, 32 k-points): 7 s (bands at 1 k-point) and 32 s (bands at 28 k-points) on 4 vCPUs (AMD EPYC).", "r²SCAN+SOC single point with band energies (11 atoms, 32 k-points, with a search for the band edges over many further k-points): 38 s on 16 vCPUs (AMD EPYC).", "Together these used 6.2 vCPU-hours."]}}